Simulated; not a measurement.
{"formula": "MoRh5Zn4", "space_group": "P4/mmm", "property": "electric field gradients and quadrupole couplings", "method": {"name": "r²SCAN", "program": "dft", "known_error": "In our tests on 74 crystals, 83 quadrupole couplings of various elements lay typically 10% from the measured ones, and within 25% four times in five, though small ones can be far off."}, "notes": ["The gradients are for atoms at rest. Vzz is the tensor's principal value of largest size. A coupling is the size of eQVzz/h, for the isotope's tabulated quadrupole moment Q (Stone, IAEA, INDC(NDS)-0833, 2021). A site's number counts its element's sites in the structure's order."], "caution": "Some of these results are doubtful; see the notes after them.", "values": {"sites": {"Mo": {"Vzz_1e21_V_per_m2": 4.01, "asymmetry": 0.0, "isotope": "95Mo", "quadrupole_coupling_size_MHz": 2.14, "highest_NQR_line_MHz": 0.641}, "Rh1": {"Vzz_1e21_V_per_m2": 1.93, "asymmetry": 0.0}, "Rh2": {"Vzz_1e21_V_per_m2": 1.58, "asymmetry": 0.0}, "Rh3": {"Vzz_1e21_V_per_m2": 2.68, "asymmetry": 0.0}, "Zn1": {"Vzz_1e21_V_per_m2": -0.08, "asymmetry": 0.0, "Vzz_axis": "along c", "isotope": "67Zn", "quadrupole_coupling_size_MHz": 0.248, "highest_NQR_line_MHz": 0.074}, "Zn2": {"Vzz_1e21_V_per_m2": -0.26, "asymmetry": 0.0, "Vzz_axis": "along c", "isotope": "67Zn", "quadrupole_coupling_size_MHz": 0.759, "highest_NQR_line_MHz": 0.228}}}, "structure": {"cell": {"a": 2.918, "c": 15.893}, "sites": [["Mo", "1a", 0, 0, 0], ["Rh", "1d", 0.5, 0.5, 0.5], ["Rh", "2h", 0.5, 0.5, 0.1093], ["Rh", "2h", 0.5, 0.5, 0.306], ["Zn", "2g", 0, 0, 0.2105], ["Zn", "2g", 0, 0, 0.4031]], "relaxed_in": "r²SCAN", "starting_structure": "a calculated one from the Alexandria database"}, "ground_state": {"method": "r²SCAN", "program": "dft", "energy_above_hull_meV_per_atom": 37, "magnetic_order": "none"}, "notes_on_the_results": {"notes": ["At Zn1, a coarser mesh of k-points changes the gradient by 33%.", "At Zn2, a coarser mesh of k-points changes the gradient by 16%.", "At Mo, Rh1, Rh2 and Rh3, a coarser mesh of k-points may change the gradient by up to a quarter, or by 0.04 × 10²¹ V/m² where it is small."]}, "run_times": {"this_property": ["r²SCAN single point with electric field gradients (10 atoms, 3,136 k-points): 20 s on 16 vCPUs (AMD EPYC).", "r²SCAN single point with electric field gradients (10 atoms, 1,452 k-points): 35 s on 4 vCPUs (AMD EPYC).", "Together these used 7.7 vCPU-minutes."]}}